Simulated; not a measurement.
{"formula": "ZnAlAsS", "space_group": "R3m", "property": "core-level shift in X-ray photoemission", "of": {"line": "Zn 2p", "reference": "zinc, in space group 194"}, "method": {"name": "r²SCAN without spin–orbit coupling, with a core electron taken out of one atom in a supercell of 64 atoms, and the valence electrons relaxed (ΔSCF). Our own script subtracts the reference crystal's result", "program": "VASP 6.6.1, with our DFT code and pydefect 0.10.1 for a charged supercell's images", "known_error": "In our tests on 31 lines of mostly covalent crystals with a gap and no oxygen or halogen, it missed the measured shifts by 0.3 eV on average, usually too high, and by about 0.9 in diamond, AlN and ZnS, while in ionic oxides most shifts were about 1 eV too high."}, "notes": ["The hole leaves the supercell charged. The screening part includes a correction of +0.27 eV for its periodic images, with the electrons' permittivity of 6.7 to 6.8 that our DFT code gives in r²SCAN.", "Counted from the valence band's top, as the known error's measurements of such crystals are too, a shift tells as much of that top as of the atom's charge. Counted from the Fermi level, as most spectra are, the line would lie higher by up to that top's real distance from the conduction band. The top is r²SCAN's, whose error differs between kinds of state, so a small shift between two crystals with unlike tops may be the functional's.", "A positive shift is a higher binding energy than the reference's. The initial-state part is from the level's depth in the ground state, and the screening part is positive where the hole is screened less well than in the reference. Satellites, vibrations and surfaces are left out.", "The level's depth is from the crystal's own cell, and the screening part from two runs of the supercell with the same settings, with the hole and without. There the hole's atom is a species of its own, and the others may have softer PAW files.", "The reference was calculated at its measured structure.", "The remaining notes are on the crystal's structure and ground state.", "The gap in r²SCAN is typically 20 to 30% too narrow, by our tests."], "structure": {"cell": {"a": 3.932, "c": 19.068}, "sites": [["Zn", "3a", 0, 0, 0], ["Al", "3a", 0, 0, 0.4972], ["As", "3a", 0, 0, 0.8733], ["S", "3a", 0, 0, 0.3762]], "relaxed_in": "r²SCAN", "starting_structure": "a calculated one from the Alexandria database"}, "values": {"binding_energy_from_the_valence_band_top_eV": 1021.66, "binding_energy_shift_eV": -0.14, "initial_state_part_eV": -1.27, "screening_part_eV": 1.13, "counted_from": "the valence band's top", "reference_counted_from": "the Fermi level"}, "ground_state": {"method": "r²SCAN", "program": "our DFT code", "energy_above_hull_meV_per_atom": 3, "magnetic_order": "none"}, "run_times": {"this_property": ["Our DFT code, r²SCAN DFPT permittivity and Born charges with their ground state (4 atoms, 242 k-points, 1,024-point k-mesh for the density and further k-points of its own for the field's response): 52 s on 4 vCPUs (AMD EPYC).", "pydefect, image-charge correction: 2 s on 4 vCPUs (Intel Xeon).", "Its runs, timed or not, include those on its reference."]}}